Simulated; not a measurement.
{"series": "Capture at the levels of Ta_Al in wurtzite AlN", "what_changes": "the charge", "about": "These values are gathered from the members' own records, and the series may have further members that aren't given here. A pair of members is compared in the methods that have both. The methods disagree on it if two put it in opposite orders, each by more than any stated margin, and it's otherwise too close to tell if one is within that margin. Signs are counted likewise. A percentage is null where the mean size is within the margin. Agreement between methods doesn't show that they're right.", "quantities": [{"quantity": "the level above the valence band, in eV", "methods_and_checks": ["DFT, in supercells of 120 to 224 sites, with the screened hybrid HSE06, r²SCAN with 1/ε∞ of exact exchange (DD-r²SCAN), the middle-range hybrid HISS and plain r²SCAN. Each has its own band edges and its own curves, along the line between the two charges' minima. A small v is a vacancy. HSE06's levels passed their lab check, missing 55 measured ones, mostly in Si, Ge and GaN, by 0.13 eV on average (10% of the gap), while HISS's and r²SCAN's failed it. HSE06's differences within a host missed by 0.14 eV, nearly their own mean size, its only three in oxides were about 0.4 eV too shallow, and no gate oxide or silicon nitride was checked."], "members": [{"member": "(+2/+1)", "HSE06": 3.35, "DD-r²SCAN": 3.79, "HISS": 3.74, "r²SCAN": 2.85}, {"member": "(+1/0)", "HSE06": 4.03, "DD-r²SCAN": 4.5, "HISS": 4.51, "r²SCAN": 3.5}, {"member": "(0/-1)", "note": "Its own record has further notes.", "HSE06": 5.22, "DD-r²SCAN": 5.68, "HISS": 5.75, "r²SCAN": 4.61}], "agreement": {"margin": 0.03, "all methods": {"on_each_member's_sign": {"agree": 3, "disagree": 0}, "on_each_pair's_order": {"agree": 3, "disagree": 0}}, "DD-r²SCAN against HSE06": {"on_each_member's_sign": {"agree": 3, "disagree": 0}, "on_each_pair's_order": {"agree": 3, "disagree": 0}, "mean_difference": 0.457, "mean_absolute_difference_as_percent_of_the_mean_size": 10.9, "mean_absolute_difference_in_changes_between_members_as_percent_of_their_mean_size": 1.6}, "HISS against HSE06": {"on_each_member's_sign": {"agree": 3, "disagree": 0}, "on_each_pair's_order": {"agree": 3, "disagree": 0}, "mean_difference": 0.467, "mean_absolute_difference_as_percent_of_the_mean_size": 11.1, "mean_absolute_difference_in_changes_between_members_as_percent_of_their_mean_size": 7.5}, "r²SCAN against HSE06": {"on_each_member's_sign": {"agree": 3, "disagree": 0}, "on_each_pair's_order": {"agree": 3, "disagree": 0}, "mean_difference": -0.547, "mean_absolute_difference_as_percent_of_the_mean_size": 13.0, "mean_absolute_difference_in_changes_between_members_as_percent_of_their_mean_size": 5.9}}}, {"quantity": "the mean of the two charges' relaxation energies, in eV", "methods_and_checks": ["DFT, in supercells of 120 to 224 sites, with the screened hybrid HSE06, r²SCAN with 1/ε∞ of exact exchange (DD-r²SCAN), the middle-range hybrid HISS and plain r²SCAN. Each has its own band edges and its own curves, along the line between the two charges' minima. A small v is a vacancy. These missed their lab check: 20 in HSE06, mostly in GaN, were too large by 0.17 eV on average (53% of their mean), as an offset and not a factor, though changes within a host were good to 28%."], "members": [{"member": "(+2/+1)", "HSE06": 0.83, "DD-r²SCAN": 0.88, "HISS": 0.91}, {"member": "(+1/0)", "HSE06": 0.77, "DD-r²SCAN": 0.81, "HISS": 0.83, "r²SCAN": 0.75}, {"member": "(0/-1)", "note": "Its own record has further notes.", "HSE06": 0.95, "DD-r²SCAN": 1.09, "HISS": 1.08}]}, {"quantity": "the classical barrier to capturing an electron, in eV, where the level is in the gap and the curves give one under 2.5", "methods_and_checks": ["DFT, in supercells of 120 to 224 sites, with the screened hybrid HSE06, r²SCAN with 1/ε∞ of exact exchange (DD-r²SCAN), the middle-range hybrid HISS and plain r²SCAN. Each has its own band edges and its own curves, along the line between the two charges' minima. A small v is a vacancy. These missed their lab check: half of 16 in HSE06 were 0.12 to 2.3 eV where the measured activation energy is under 0.09, so a high one doesn't show that the real capture is slow."], "members": [{"member": "(+2/+1)", "note": "HSE06's, DD-r²SCAN's, HISS's and r²SCAN's rest on an extended curve."}, {"member": "(+1/0)", "note": "HSE06's rests on an extended curve."}, {"member": "(0/-1)", "note": "Its own record has further notes. DD-r²SCAN's and HISS's rest on an extended curve.", "HSE06": 0.08, "DD-r²SCAN": 0.0, "HISS": 0.01}]}, {"quantity": "the classical barrier to capturing a hole, in eV, where the level is in the gap and the curves give one under 2.5", "methods_and_checks": ["DFT, in supercells of 120 to 224 sites, with the screened hybrid HSE06, r²SCAN with 1/ε∞ of exact exchange (DD-r²SCAN), the middle-range hybrid HISS and plain r²SCAN. Each has its own band edges and its own curves, along the line between the two charges' minima. A small v is a vacancy. These missed their lab check: half of 16 in HSE06 were 0.12 to 2.3 eV where the measured activation energy is under 0.09, so a high one doesn't show that the real capture is slow."], "members": [{"member": "(+2/+1)"}, {"member": "(+1/0)", "note": "HSE06's is over 2.5. r²SCAN's rests on an extended curve."}, {"member": "(0/-1)", "note": "Its own record has further notes. HSE06's is over 2.5."}]}]}